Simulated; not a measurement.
{"formula": "Cu2FeSnS4", "space_group": "I-42m", "property": "surface energy and band edges", "of": {"face": "(1 1 0)", "terminations": ["FeSnS2, with S at 1.84 Å beneath it as cut", "S, with 2 Cu at 0.09 Å beneath it as cut"]}, "method": {"name": "r²SCAN on a slab, with HSE06 for the band edges that are marked so", "program": "dft"}, "notes": ["The cut breaks 4.9 Cu–S (2.30 Å), 2.4 Fe–S (2.32 Å) and 2.4 Sn–S (2.45 Å) bonds per nm², for the two new faces together.", "The slab's two sides differ, so its energy and stress are their means, and any pair of numbers is in the order of the terminations.", "The slab is bare and stoichiometric. A learned potential (PET-OMat) chose its cut and starting positions, from which r²SCAN relaxed it, with its middle held.", "The values leave out spin–orbit coupling.", "The remaining notes are on the crystal's structure and ground state.", "r²SCAN can choose the wrong magnetic order, or give one to a crystal that really has none."], "caution": "Some of these results are doubtful; see the notes after them.", "structure": {"cell": {"a": 5.448, "c": 10.623}, "sites": [["Cu", "4d", 0, 0.5, 0.25], ["Fe", "2a", 0, 0, 0], ["Sn", "2b", 0, 0, 0.5], ["S", "8i", 0.2391, 0.2391, 0.1321]], "relaxed_in": "r²SCAN", "starting_structure": "a measured one from the Crystallography Open Database", "slab": {"atoms": 48, "thickness_A": 23.1, "surface_cell": {"a": 6.56, "b": 6.56, "gamma": 71.9}}}, "values": {"mean_surface_energy_J_per_m2": null, "ionisation_energy_eV": null, "electron_affinity_eV": null}, "ground_state": {"method": "r²SCAN", "program": "dft", "energy_above_hull_meV_per_atom": 21, "magnetic_order": "antiferromagnetic"}, "notes_on_the_results": {"notes": ["The slab, or the cell that it's set against, may not have kept the crystal's state of spins and orbitals, since the slab has under a quarter of that cell's gap. So its figures are unreliable, and none is given as a value.", "The remaining notes are on the crystal's structure and ground state.", "Without a U, the gap in r²SCAN of a compound with moments on an open d shell can be several times too narrow."], "on_the_method": {"known_error": "None applies, since it gives no value."}}, "run_times": {"this_property": ["The learned potential PET-OMat, first guess at the structure, which DFT may not use (16 atoms): 16 s on 4 vCPUs (Intel Xeon).", "The learned potential PET-OMat, screening and relaxations of candidate slabs, 4 runs (at most 96 atoms): from 59 s (1 face) to 4.2 min (13 faces) on 16 vCPUs, summing to 9.1 min.", "r²SCAN single point, 32 runs (spin-polarised): from 17 s (16 atoms, 5×5×5 k-mesh) to 15 min (80 atoms, 54 k-points, cell with vacuum) on 16 vCPUs (AMD EPYC), summing to 1.9 h.", "r²SCAN single point, 2 runs (96 atoms, 45 k-points, spin-polarised, cell with vacuum): 12 to 14 min each on 32 vCPUs (AMD EPYC).", "r²SCAN relaxation in a fixed cell, 12 runs (spin-polarised, cell with vacuum): from 57 s (32 atoms, 9 k-points, 5 steps) to 19 min (96 atoms, 18 k-points, 13 steps) on 16 vCPUs (AMD EPYC), summing to 62 min.", "r²SCAN single point with band energies, 3 runs (spin-polarised, cell with vacuum): from 88 s (48 atoms, 16 k-points, bands at 20 k-points) to 22 min (160 atoms, 9 k-points, bands at 14 k-points) on 16 vCPUs (AMD EPYC), summing to 31 min.", "r²SCAN single point with band energies, 2 runs (16 atoms, bands at 1 k-point, spin-polarised): 22 s (36 k-points) and 32 s (64 k-points) on 4 vCPUs (AMD EPYC).", "HSE06 single point with band energies (16 atoms, 36 k-points, bands at 5 k-points, spin-polarised): 74 s on 16 vCPUs (AMD EPYC).", "HSE06 single point, 3 runs (spin-polarised, cell with vacuum): from 6.0 min (32 atoms, 9 k-points) to 7.6 min (48 atoms, 6 k-points) on 16 vCPUs (AMD EPYC), summing to 21 min.", "HSE06 single point, 2 runs (spin-polarised, cell with vacuum): 12 min (64 atoms, 8 k-points) and 17 min (96 atoms, 4 k-points) on 32 vCPUs.", "Together these used 94 vCPU-hours.", "These runs were for 7 cuts of its faces together."]}}